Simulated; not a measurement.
{"formula": "Co3IrPt4", "space_group": "Pmma", "property": "Bader charges", "method": {"name": "r²SCAN, with Bader's analysis of the density", "program": "our DFT code", "known_error": "In our tests on over 100 crystals, our DFT code's and VASP's mean charges of an element differed by 0.01 e in the median, and by about 0.3 e at most, in perchlorates, where our DFT code's match a calculation with all the electrons."}, "notes": ["A Bader charge is not an oxidation state: in a salt it's usually smaller, and in an alloy it also counts how the atoms share the space.", "Our own script averages the atoms' charges, and gives any maximum of the density on a bond between two like atoms of a non-metal or metalloid to those atoms.", "Electrons between the atoms, as in an electride, count as an atom's unless the density has a maximum there.", "The values leave out spin–orbit coupling.", "The remaining notes are on the crystal's structure and ground state.", "r²SCAN puts the magnetic metals Cr, Fe and Co too low in energy beside many of their compounds, so one that has been made can seem unstable, most of all where that element is among its competing phases.", "r²SCAN can give a metal moments that are too large, or that the real one lacks, and can choose the wrong order."], "structure": {"cell": {"a": 8.809, "b": 5.357, "c": 4.695}, "sites": [["Co", "2a", 0, 0, 0], ["Co", "2e", 0.25, 0, 0.3282], ["Co", "2f", 0.25, 0.5, 0.3206], ["Ir", "2b", 0, 0.5, 0], ["Pt", "4h", 0, 0.2472, 0.5], ["Pt", "4k", 0.25, 0.2502, 0.8348]], "relaxed_in": "r²SCAN", "starting_structure": "a calculated one from the Alexandria database"}, "values": {"mean_charges_e": {"Co": 0.63, "Ir": -0.08, "Pt": -0.45}, "mean_basin_volumes_Å3": {"Co": 10.0, "Ir": 15.2, "Pt": 16.4}}, "ground_state": {"method": "r²SCAN", "program": "our DFT code", "energy_above_hull_meV_per_atom": 57, "magnetic_order": "ferromagnetic"}, "run_times": {"this_property": ["Our DFT code, r²SCAN single point with Bader charges (16 atoms, 392 k-points, spin-polarised): 2.7 min on 16 vCPUs (Intel Xeon)."]}}